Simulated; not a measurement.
{"formula": "CuMn2O6", "space_group": "P-31m", "property": "magnetic ground state among collinear orders", "method": {"name": "r²SCAN+U+rVV10 (U = 1.7 eV on Mn)", "program": "dft", "known_error": "On oxides and halides with a U in our tests, it told rightly whether a magnet has a net moment or is an antiferromagnet in 158 of 184, missed measured ordered moments by 0.3 μB on average, and gave an order to 10 of 11 that really have none. Its competing phases and elements may have used any of our builds. Put on one zero, their energies agreed within 0.13 meV per atom in nine of ten, but about one magnetic run in fifty ended in another state."}, "notes": ["The moments are spins alone, and a site's is that within a sphere whose radius is about 0.4 of its atom's shortest bond.", "r²SCAN binds monovalent Cu in oxides too weakly against divalent Cu and the metal, by about 0.1 eV for each Cu atom in our test against measurement. So it makes Cu₂O unstable against CuO and Cu, though the real one is stable."], "caution": "Some of these results are doubtful; see the notes after them.", "values": {"magnetic_order": "antiferromagnetic", "kind_of_order_is_decided_in_this_method": false, "net_moment_μB_per_formula_unit": 0.0, "site_moments_μB": {"Cu": [0.48, -0.48], "Mn": [2.58, -2.58], "O": [0.11, -0.11, 0.03, -0.03]}, "list_of_orders": [{"order": "Cu opposed to Mn (spins opposed in all of the Cu–Mn pairs at 2.86 Å and none of the Cu–Cu pairs at 4.28 Å)", "energy_meV_per_magnetic_atom": -34}, {"order": "spins opposed in 2/3 of the Cu–Mn pairs at 2.86 Å and all of the Cu–Cu pairs at 4.28 Å", "energy_meV_per_magnetic_atom": -24}, {"order": "spins opposed in half of the Cu–Mn pairs at 2.86 Å and none of the Cu–Cu pairs at 4.28 Å", "energy_meV_per_magnetic_atom": -21}, {"order": "the ground state's order (spins opposed in 2/3 of the Cu–Mn pairs at 2.86 Å and none of the Cu–Cu pairs at 4.28 Å)", "energy_meV_per_magnetic_atom": -21}, {"order": "parallel spins (0.6 μB on Cu)", "energy_meV_per_magnetic_atom": 0}]}, "structure": {"cell": {"a": 4.952, "c": 4.376}, "sites": [["Cu", "1a", 0, 0, 0], ["Mn", "2c", "1/3", "2/3", 0], ["O", "6k", 0.3371, 0, 0.2177]], "relaxed_in": "r²SCAN+U+rVV10 (U = 1.7 eV on Mn)", "starting_structure": "a calculated one from the Alexandria database"}, "ground_state": {"method": "r²SCAN+U+rVV10", "program": "dft", "energy_above_hull_meV_per_atom": 179}, "notes_on_the_results": {"notes": ["By their coarse meshes of k-points, the list's energies can be several meV off.", "The magnetic order is undecided, since the states that were compared may fill their orbitals differently. The values are for the one that ends lowest. Spins are opposed in 2/3 of the Cu–Mn pairs at 2.86 Å and in 2/3 of the Mn–Mn pairs at 2.86 Å. The spins form alternating (110) layers, 2.5 Å apart.", "This is the lowest state found from 16 collinear starts. The list's distances and energies, per Cu or Mn atom, are from rougher runs with fewer k-points, on the structure relaxed from parallel spins. With the two compared states relaxed and with the full k-points, this state lies 55 meV per Cu or Mn atom below parallel spins. The order that is lowest in the list ends 8.3 meV per Cu or Mn atom above this one. The list leaves out further states, from −14.9 up.", "This order drops a symmetry axis through the Cu ions, whose partly filled d level can then take a filling of its orbitals that parallel spins may have missed. So its difference from parallel spins may not be a coupling of the spins, and the order is in doubt.", "In its magnetic order, a distortion strains the crystal by up to 1.0% and shifts atoms by up to 0.05 Å, which is averaged out in the structure that is given. Before that averaging, Cu has 6 O (2 at 1.85 and 4 at 1.96 Å); Mn has 6 O (4 at 1.88 and 2 at 1.93 Å).", "The electrons with a U may settle in several states, and this is the lowest that a search found in this cell.", "The crystal has moments on Cu, which has no U, and in our tests on such compounds so narrow a gap in r²SCAN+U+rVV10 was typically a seventh of HSE06's."]}}